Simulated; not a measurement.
{"conductor": "MoSi2 (C11b)", "boundary": "(321) twin boundary", "disorientation_deg": 26, "series": ["The resistance of grain boundaries in MoSi2 (C11b): twins by 180° about the boundary's normal", "The resistance of the (321) twin boundary in C11b conductors"], "method": "Landauer transmission at zero bias between two semi-infinite perfect crystals, from plane-wave PAW DFT in our DFT code, in r²SCAN, PBEsol and LAK (the meta-GGA of Lebeda, Aschebrock and Kümmel), all on one structure. The junction's potential comes from a slab of 232 atoms, with about 25 Å or more of each crystal, k-points that span 38 Å or more, a Gaussian smearing of 0.1 eV and no search for lower electronic states. The program then solved that slab again with Fermi–Dirac occupations at 300 K, on k-points that it chose for an error of 1% in the resistance (544 inequivalent ones in r²SCAN, where the table of runs counts the first run's). Each crystal's potential comes from a bulk run of its own. The plane waves fade out smoothly around 450 eV in r²SCAN, 300 eV in PBEsol and 570 eV in LAK. The conductance per area, G, is averaged over the electrons' energies at 300 K, with the atoms at rest, and is summed over 1,145 inequivalent k-points in r²SCAN, which the program refined. With G₁ and G₂ the perfect crystals' ballistic conductances, the specific resistance is 1/G − (1/G₁ + 1/G₂)/2, a formula that takes the arriving electrons' directions to be randomised. 1 fΩ m² is 10⁻¹⁵ Ω m².", "structure_found_by": "The clean boundary is flat, ordered and at 0 K. 844 trials on interatomic potentials, ranked by the learned potential PET-MAD, proposed its forms, at the crystal's own composition. r²SCAN relaxed the best in a periodic bicrystal, whose boundaries are about 13 Å apart, and this is the lowest that ended soundly, or the simplest that ties with it. It was then set between two perfect crystals at r²SCAN's lattice, which were held at the offset of that bicrystal's grains, and r²SCAN relaxed the 18 Å between them again, in a slab with about 7 Å or more of each.", "tests": "On 15 ordered grain boundaries in 11 conductors, 25 Å of each crystal in the slab changed the resistance by at most 0.5%. Relaxing a region about 10 Å thicker around each of those boundaries changed its resistance by at most 2%. As a second code, SIESTA with TBtrans repeated 200 of our smaller ordered boundaries in PBEsol, on the same structures and by the same formula. Of those, 95 had a guest, and 183 were drawn at random. It gave no result on 2 more. Our DFT code's whole resistance differed from SIESTA's by a median 1.3%, and by at most 20%.", "lab_check": "We found no usable measurement of the resistance of a boundary or fault in such a compound. On elemental metals' clean boundaries this method missed its lab check, as in earlier studies, since real polycrystals resisted up to several times as much.", "doubts": ["Some of these results are doubtful; see the notes after them."], "results": {"r²SCAN": {"specific_resistance_fOhm_m2": 35.5, "conductance_per_fOhm_m2": 0.02267, "perfect_crystal's_ballistic_conductance_per_fOhm_m2": 0.116, "percent_of_channels_reflected": 80.4, "program's_estimate_of_the_k_sum's_error_in_the_conductance_percent": 0.9}, "PBEsol": {"specific_resistance_fOhm_m2": 29.8, "conductance_per_fOhm_m2": 0.02644, "perfect_crystal's_ballistic_conductance_per_fOhm_m2": 0.125, "percent_of_channels_reflected": 78.8, "program's_estimate_of_the_k_sum's_error_in_the_conductance_percent": 0.9}, "LAK": {"specific_resistance_fOhm_m2": 42.1, "conductance_per_fOhm_m2": 0.01938, "perfect_crystal's_ballistic_conductance_per_fOhm_m2": 0.106, "percent_of_channels_reflected": 81.7, "program's_estimate_of_the_k_sum's_error_in_the_conductance_percent": 0.8}}, "range_across_methods_as_percent_of_their_mean": 34.4, "resistivity_that_one_such_boundary_across_a_line_every_10_nm_would_add_uOhm_cm": {"r²SCAN": 355, "PBEsol": 298, "LAK": 421}, "copper_calculated_likewise": {"boundary": "Σ5 (210)[001] symmetric tilt boundary", "specific_resistance_fOhm_m2": {"r²SCAN": 0.142, "PBEsol": 0.14, "LAK": 0.146}, "this_boundary's_over_that": {"r²SCAN": 250, "PBEsol": 210, "LAK": 290}}, "the_boundary": {"about": "In r²SCAN, for the clean boundary in the periodic bicrystal. A bond joins unlike atoms within 3.28 Å. An atom is disturbed if its neighbours lie, as a root mean square, over a tenth of the shortest bond from their places in either grain.", "lattice_constants_A": [3.202, 3.202, 7.818], "energy_J_m2": 1.586, "excess_volume_A3_per_A2": 0.24, "repeat's_area_A2": 45.4, "the_boundary's_plane_is": "no mirror or glide plane", "disturbed_atoms_per_nm2": 39.6, "net_bonds_missing_per_nm2": 11.0, "shortest_distances_A": {"bicrystal": {"Mo–Mo": 3.1, "Mo–Si": 2.39, "Si–Si": 2.35}, "bulk": {"Mo–Mo": 3.2, "Mo–Si": 2.6, "Si–Si": 2.58}}}, "its_electrons": {"method": "r²SCAN", "percent_reflected_at_0.15_eV_below_the_Fermi_level_at_it_and_0.15_eV_above": [84, 81, 77], "least_and_most_Bader_charge_e": {"between_the_crystals": {"Si": [-0.15, -0.01], "Mo": [0.09, 0.3]}, "in_the_lower_crystal": {"Mo": 0.16, "Si": -0.08}}}, "structure": {"repeat_in_the_plane_A": [[4.5174, 0.0, 0.0], [-1.156, 10.0539, 0.0]], "lower_crystal": {"fills_the_heights_below_A": 3.445, "vectors_A": [[-4.5174, 0.0, 0.0], [1.156, -10.0539, 0.0], [2.2693, -3.8176, 0.8823]], "atoms_A": [["Mo", 5.069, 4.944, 5.651], ["Si", 2.801, 3.664, 5.947], ["Si", 0.572, 2.406, 6.238]]}, "atoms_between_A": [["Si", 3.95, 3.804, 3.595], ["Mo", 1.685, 2.524, 3.88], ["Si", 3.936, 1.245, 4.187], ["Si", 0.548, 10.042, 4.478], ["Mo", 2.797, 8.764, 4.757], ["Si", 0.533, 7.484, 5.067], ["Si", 2.814, 6.222, 5.354], ["Mo", 0.545, 4.94, 5.637], ["Si", 2.793, 3.663, 5.955], ["Si", 0.565, 2.404, 6.247], ["Mo", 2.82, 1.123, 6.528], ["Si", -0.603, 9.904, 6.836], ["Si", 1.687, 8.641, 7.119], ["Mo", -0.585, 7.373, 7.385], ["Si", 1.669, 6.084, 7.711], ["Si", 3.935, 4.809, 7.985], ["Mo", 1.678, 3.537, 8.286], ["Si", 3.943, 2.281, 8.622], ["Si", 1.687, 1.015, 8.913], ["Mo", 2.797, 9.785, 9.184], ["Si", 0.529, 8.494, 9.461], ["Si", 2.835, 7.216, 9.774], ["Mo", 0.555, 5.973, 9.934], ["Si", 2.789, 4.723, 10.352], ["Si", 0.511, 3.562, 10.746], ["Mo", 2.797, 2.173, 10.884], ["Si", 0.583, 0.709, 11.271], ["Si", 1.677, 9.481, 11.516], ["Mo", -0.591, 8.307, 11.866], ["Si", 1.648, 6.943, 11.942], ["Si", 2.788, 3.803, 13.001], ["Mo", 0.508, 2.421, 13.03], ["Si", 2.746, 1.272, 13.093], ["Si", 0.514, 4.871, 13.563], ["Mo", 2.82, 6.121, 13.932], ["Si", 0.516, 7.39, 14.097], ["Si", 2.768, 8.721, 14.291], ["Mo", 0.504, 9.956, 14.739], ["Si", 3.987, 1.17, 15.089], ["Si", 1.678, 2.485, 15.309], ["Mo", 3.938, 3.719, 15.657], ["Si", 1.683, 4.999, 15.893], ["Si", -0.594, 6.254, 16.197], ["Mo", 1.663, 7.531, 16.498], ["Si", -0.596, 8.786, 16.771], ["Si", 2.796, -0.003, 17.043], ["Mo", 0.567, 1.28, 17.382], ["Si", 2.826, 2.572, 17.671], ["Si", 0.539, 3.837, 17.942], ["Mo", 2.801, 5.112, 18.276], ["Si", 0.555, 6.392, 18.539], ["Si", 2.781, 7.648, 18.829], ["Mo", 0.531, 8.929, 19.143], ["Si", 3.958, 0.151, 19.416], ["Si", 1.677, 1.41, 19.722], ["Mo", 3.942, 2.688, 20.023], ["Si", 1.689, 3.971, 20.307], ["Si", -0.594, 5.23, 20.599], ["Mo", 1.671, 6.51, 20.906], ["Si", -0.579, 7.788, 21.188], ["Si", 1.654, 9.047, 21.479], ["Mo", 0.559, 0.274, 21.787]], "upper_crystal": {"fills_the_heights_above_A": 21.926, "vectors_A": [[4.5174, 0.0, 0.0], [-1.156, 10.0539, 0.0], [-2.2693, 3.8176, 0.8823]], "atoms_A": [["Mo", -1.708, 5.11, 18.249], ["Si", 0.56, 6.39, 18.544], ["Si", 2.789, 7.648, 18.835]]}}, "notes_on_the_results": {"doubts": ["In r²SCAN, PBEsol and LAK: a crystal has few channels. ", "In LAK: the program didn't reach its target for the k-points."]}, "run_times": ["r²SCAN relaxation between two leads, in our DFT code (110 atoms): 12 s on one H200.", "r²SCAN transmission in our DFT code (232 atoms): 4,841 s on one H200.", "PBEsol transmission in our DFT code (232 atoms): 1,952 s on one H200.", "transmission in our DFT code, with no result as it passed its time limit: 7,204 s on one H200.", "LAK transmission in our DFT code (232 atoms): 25,262 s on 32 vCPUs (AMD EPYC)."]}